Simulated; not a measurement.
{"formula": "Mg5Pd4Zn", "space_group": "P4/mmm", "property": "electric field gradients and quadrupole couplings", "method": {"name": "r²SCAN", "program": "dft", "known_error": "In our tests on 74 crystals, 83 quadrupole couplings of various elements lay typically 10% from the measured ones, and within 25% four times in five, though small ones can be far off."}, "caution": "Some of these results are doubtful; see the notes after them.", "values": {"sites": null}, "structure": {"cell": {"a": 3.17, "c": 15.914}, "sites": [["Mg", "1a", 0, 0, 0], ["Mg", "2g", 0, 0, 0.1968], ["Mg", "2g", 0, 0, 0.3926], ["Pd", "2h", 0.5, 0.5, 0.0978], ["Pd", "2h", 0.5, 0.5, 0.2955], ["Zn", "1d", 0.5, 0.5, 0.5]], "relaxed_in": "r²SCAN", "starting_structure": "a calculated one from the Alexandria database"}, "ground_state": {"method": "r²SCAN", "program": "dft", "energy_above_hull_meV_per_atom": 17, "magnetic_order": "none"}, "notes_on_the_results": {"notes": ["The gradients are for atoms at rest. Vzz is the tensor's principal value of largest size, in 10²¹ V/m², and η its asymmetry. C_Q is the size of eQVzz/h, for ⁶⁷Zn, which has spin 5/2 and Q = +122 mb (Stone, IAEA, INDC(NDS)-0833, 2021). A site's number counts its element's sites in the structure's order. None is given as a value, since a gradient at Zn didn't settle.", "The gradient at Zn didn't settle, since its Vzz of about +0.23 changes by 0.07 on a coarser mesh of k-points.", "Vzz at other sites: Mg1 +0.08, Mg2 −0.03, Mg3 under 0.005 in size, Pd1 −0.58, Pd2 +0.56.", "At another element's site that isn't called unsure, a coarser mesh of k-points may change the gradient by up to a quarter, or by 0.04 × 10²¹ V/m² where it is small."]}, "run_times": {"this_property": ["r²SCAN single point with electric field gradients (10 atoms, 2,592 k-points): 15 s on 16 vCPUs (AMD EPYC).", "r²SCAN single point with electric field gradients (10 atoms, 1,176 k-points): 24 s on 4 vCPUs (AMD EPYC).", "Together these used 5.6 vCPU-minutes."]}}